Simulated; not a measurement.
{"step": "cyclo[CH2CH2CH2CH2CH]* → cyclo[CH2CH2CH2CHCH]* + H*", "face": "HfSi(210)", "about": "Part of a network of reactions for the thermal atomic layer deposition of HfSi on itself. The slab was cut from the crystal at rev-vdW-DF2's lattice (a = 6.878, b = 3.778, c = 5.234 Å), and is 6.0 Å thick, with its lowest 42% of atoms held and Si outermost. In rev-vdW-DF2 it had the lowest surface energy of 39 endings of 9 low-index faces that aren't polar, each in its smallest cell, at chemical potentials midway between those of the film's equilibria with its two neighbouring solids. In rev-vdW-DF2's tests of this slab with Cl, CO and an adatom, a finer k-mesh than the energies' moved an energy of adsorption by up to 0.004 eV (0.2%), a wider cell (where the site was the same) by 0.009 eV (0.5%), and more held layers by 0.07 eV (4.1%), where the percentages are of those energies' mean size.", "method": "Plane-wave PAW DFT in our DFT code. rev-vdW-DF2 made the structures and vibrations, from starts that learned potentials proposed, and r²SCAN+rVV10, optB88-vdW and RPBE are single points on those structures. optB88-vdW is close kin to rev-vdW-DF2, so their agreement shows little, and RPBE has no dispersion, so it binds large fragments too weakly. A star marks what is adsorbed. Each fragment is alone in its cell on a clean face, where a film that grows is crowded and rough. Energies are electronic, with no zero-point energy unless they say so. The slab is Hf24Si24, with its lowest 20 atoms held, in a cell of 1.07 nm² by 22.5 Å, with a dipole correction. Its k-mesh is 2×2 shifted for structures and 3×3 for energies, which are extrapolated from a Gaussian smearing of 0.2 eV. Each energy had a search for lower electronic states. rev-vdW-DF2's also tested for a magnet, and the other methods have spin only where it found one. Wavenumbers are with the slab held still, so by the reduced mass the stretch of a bond to one of its atoms is too low, by up to about half where that atom is much the lighter. Reactants and products are each at their lowest found, and apart, from runs that aren't among those timed here. Atoms count as bonded within 1.22 times the sum of their covalent radii plus 0.1 Å, and hollows of different stacking aren't told apart.", "search": "The learned potential PET-MAD began 18 scans and 40 guesses with the bonds half made, and refined the lowest, which it also tried at 24 other places. Another learned potential climbed from 32 copies of the lowest tops. DFT tried 4 of the lowest paths, and a lower one may exist. Moves between sites and conformers are taken to be faster than the step. One calculator jumped between all these structures, which is the likely cause of any warning on its trajectory's energy.", "known_errors": ["Against 15 barriers of small molecules on Ru, Rh, Ir and NiAl, derived from measurements (three are those of functionals that match molecular beams, one of them RPBE), the mean absolute error was 0.41 eV (46% of the mean size) in rev-vdW-DF2, 0.50 (55%) in r²SCAN+rVV10, 0.35 (39%) in optB88-vdW and 0.16 (18%) in RPBE. On average rev-vdW-DF2 put the 7 from the gas 0.56 eV (77%) too low, the 5 splittings on the surface 0.29 eV (31%) too low and the 3 recombinations 0.28 eV (22%) too high. In rev-vdW-DF2, 29 differences between them of over 0.2 eV (0.87 on average) were 58% off, and 86% had the right sign. So rev-vdW-DF2 missed our pass mark (0.2 eV and 25%, with differences under 50% off and 85% right in sign). RPBE met it. Trends between faces are barely tested. No measured case had a halogen, a precursor or a large ligand, or was on Mo or a silicide.", "A random 162 steps were searched again on PET-MAD alone, about three times as hard and from another seed. In rev-vdW-DF2 its top was over 0.1 eV lower (about 14% of a typical barrier) in 24, and that much higher in 11. Only 10 of the lower ones were converged saddles that lead to the products, and those were at most 0.5 eV lower.", "As a test of the program alone, VASP made r²SCAN+rVV10 single points on the same structures for 1099 steps of smaller fragments without spin. Its barriers differed from our DFT code's by a mean 0.004 eV (0.6% of their mean size), and by at most 0.03."], "outcome": "The top is a saddle that was converged on DFT's forces, with a negative curvature along its mode. DFT relaxations from its two sides gave the structures before and after it. Those could stop at 0.05 eV/Å, so either may be a shelf and no true minimum.", "top_above_the_reactants_eV": {"rev-vdW-DF2": 0.37, "r²SCAN+rVV10": 0.46, "optB88-vdW": 0.34, "RPBE": 0.44, "range": "0.12 eV, 30% of their mean size (0.12 eV without RPBE)"}, "reaction_energy_eV": {"rev-vdW-DF2": 0.03, "r²SCAN+rVV10": 0.11, "optB88-vdW": -0.03, "RPBE": 0.01, "range": "0.14 eV, of values near zero (0.14 eV without RPBE)", "signs": "too near zero to tell"}, "rates": {"about": "By transition-state theory, at kT/h over the highest in free energy of the top and the two sides, with no tunnelling, diffusion or count of equivalent paths. Where two fragments meet, a constant is per site, and is to be multiplied by both coverages. The adsorbate's atoms vibrate harmonically on a rigid slab, with imaginary modes and those under 50 cm⁻¹ raised to that, which understates the entropy of what is loosely bound.", "°C": [200, 300, 400], "forward": {"rev-vdW-DF2_zero_point_change_to_the_top_eV": -0.16, "rev-vdW-DF2_prefactor_over_the_top_at_300_°C_per_s": "6.5e+12", "log10_rate_constant_per_s": {"rev-vdW-DF2": [10.5, 11.0, 11.3], "r²SCAN+rVV10": [9.5, 10.1, 10.6], "optB88-vdW": [10.8, 11.2, 11.5], "RPBE": [9.8, 10.4, 10.8], "range": [1.3, 1.1, 0.9], "range_without_RPBE": [1.3, 1.1, 0.9]}}, "backward": {"rev-vdW-DF2_zero_point_change_to_the_top_eV": -0.02, "rev-vdW-DF2_prefactor_over_the_top_at_300_°C_per_s": "1.8e+12", "log10_rate_constant_per_s": {"rev-vdW-DF2": [8.8, 9.4, 9.9], "r²SCAN+rVV10": [8.6, 9.2, 9.7], "optB88-vdW": [8.5, 9.1, 9.6], "RPBE": [7.9, 8.6, 9.2], "range": [0.9, 0.8, 0.7], "range_without_RPBE": [0.3, 0.3, 0.3]}}}, "in_rev-vdW-DF2": {"apart": {"cyclo[CH2CH2CH2CH2CH]*": "C to 1 Hf and 1 Si; H to 1 Hf (×2); C to 1 Hf", "cyclo[CH2CH2CH2CHCH]*": "C to 1 Hf", "H*": "H to 2 Hf"}, "along_the_path": {"before": {"eV_against_the_top_on_the_structures_mesh": -0.29, "parting_C3–H5_Å": 1.16, "bonded": "C to 1 Hf (×2); H to 1 Hf"}, "top": {"eV_against_the_top_on_the_structures_mesh": 0.0, "parting_C3–H5_Å": 1.6, "bonded": "C to 1 Hf (×2); H to 2 Hf"}, "after": {"eV_against_the_top_on_the_structures_mesh": -0.25, "parting_C3–H5_Å": 2.4, "bonded": "C to 1 Hf; H to 2 Hf"}}, "at_the_top": {"bonds_to_the_slab_Å": {"C1–Hf(s)": [2.48], "C3–Hf(s)": [2.69], "H5–Hf(s)": [1.98, 2.25]}, "own_bonds_Å": {"C1–C3": 1.42, "C3–C6": 1.52, "C6–C9": 1.54, "C1–C12": 1.52, "C9–C12": 1.53}, "bader_charge_e": -0.53, "bader_charges_e": {"C1": -0.25, "C3": -0.09, "C6": 0.04, "C9": 0.03, "C12": 0.05}, "work_function_eV": {"clean": 4.4, "with_it": 3.88}, "d_band_centre_of_the_bonded_atoms_when_clean_eV": 1.42, "largest_move_of_a_slab_atom_Å": 0.22, "wavenumbers_cm-1": "759i 66 69 92 144 216 235 317 422 561 648 715 802 818 839 896 908 939 1002 1010 1056 1087 1136 1158 1197 1247 1251 1258 1300 1362 1407 1413 1426 1438 2852 2885 2914 2955 2963 3000 3043 3056", "structure_Å": "C1 0.00 0.00 2.24; H2 0.96 -0.52 2.31; C3 -0.05 1.42 2.23; H4 0.86 2.01 2.38; H5 -0.11 2.03 0.75; C6 -1.36 1.88 2.85; H7 -1.83 2.73 2.32; H8 -1.13 2.23 3.88; C9 -2.23 0.62 2.89; H10 -2.78 0.53 1.93; H11 -2.97 0.63 3.69; C12 -1.21 -0.53 3.00; H13 -0.92 -0.67 4.06; H14 -1.60 -1.49 2.63; Hf(s) -0.05 0.30 -0.22; Hf(s) 0.60 3.43 -0.86"}}, "run_times": ["a search for a fragment's poses with the learned potential PET-MAD (62 atoms): 370 s on 16 vCPUs (AMD EPYC).", "a search for a step's saddles with the learned potential PET-MAD (62 atoms): 388 s on 16 vCPUs (AMD EPYC).", "rev-vdW-DF2 search for a saddle and its ends in our DFT code, with the learned potential PET-MAD choosing the steps, 2 runs (62 atoms): 413 to 1,433 s each on 16 vCPUs (Intel Xeon).", "rev-vdW-DF2 relaxation of a slab in our DFT code (48 atoms): 69 s on 16 vCPUs (Intel Xeon).", "rev-vdW-DF2 single point on a slab in our DFT code, with a search for lower electronic states, 3 runs (48 to 62 atoms): 25 to 260 s each on 16 vCPUs (AMD EPYC, Intel Xeon).", "r²SCAN+rVV10 single point on a slab in our DFT code, with a search for lower electronic states, 2 runs (48 to 62 atoms): 90 to 316 s each on 16 vCPUs (AMD EPYC, Intel Xeon).", "optB88-vdW single point on a slab in our DFT code, with a search for lower electronic states, 2 runs (48 to 62 atoms): 41 to 50 s each on 16 vCPUs (AMD EPYC).", "RPBE single point on a slab in our DFT code, with a search for lower electronic states, 2 runs (48 to 62 atoms): 24 to 103 s each on 16 vCPUs (AMD EPYC, Intel Xeon).", "searches for saddles and their ends with a learned potential, and not DFT (62 atoms): 18 s on one shared H100.", "rev-vdW-DF2 force constants of an adsorbate by finite differences in our DFT code, 3 runs (62 atoms): 516 to 1,322 s each on 16 vCPUs (AMD EPYC, Intel Xeon)."]}